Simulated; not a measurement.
{"formula": "BaMgAsF", "space_group": "P4/nmm", "property": "lattice thermal conductivity", "of": {"temperature_K": 600}, "method": {"name": "the phonons' Boltzmann equation with three-phonon, four-phonon and isotope scattering, and wave-like tunnelling between branches, on forces from r²SCAN", "program": "The DFT code, phono3py 4.13 and FourPhonon 1.3, with our own scripts for the force constants", "known_error": "In our test of r²SCAN near 300 K on 44 crystals that are bonded in three dimensions, it lay typically 13% above single crystals' measured values and 50% above polycrystals', and one in ten was off by a factor of 2."}, "notes": ["The crystal is taken as perfectly ordered, and any mixing of its elements on one kind of site, as in a solid solution, would usually lower the conductivity, and greatly if their masses differ widely.", "The conductivity is a mean over directions, for the perfect lattice as it is at 0 K, whether or not that survives to this temperature.", "The force constants were fitted to the forces in 90 randomly displaced supercells, with Born charges found by perturbation theory with r²SCAN.", "The strongest bonds set the cubic forces' share, which says little of a loosely held atom.", "The carriers' medians are weighted by the heat that each mode carries, and that of the free path needn't be the product of the other two. These medians follow whichever modes still carry the heat, so more scattering can raise them.", "The carriers' speed along a direction is only its part that way, and the figures that name no direction are of the mean.", "Branches are counted from the lowest at each wavevector.", "The phonons' mesh has 1,183 wavevectors, and a listed mode's share of the heat is that of all its equivalent wavevectors together. The modes nearest Γ also stand for the longer waves that the mesh misses, so their shares, and those of the lowest frequencies, depend on the mesh.", "Tunnelling between branches is in the conductivity, and is left out of the shares of the heat and of the medians.", "Wavevectors q are in the reciprocal axes of the conventional cell.", "The remaining notes are on the crystal's structure and ground state.", "The gap in r²SCAN is typically 20 to 30% too narrow, by our tests."], "caution": "Some of these results are doubtful; see the notes after them.", "values": {"conductivity_W_per_m_K": 2.5, "conductivity_by_axis_W_per_m_K": {"a": 3.1, "b": 3.1, "c": 1.3}, "isotopically_pure_conductivity_W_per_m_K": 2.5, "conductivity_in_100_nm_grains_W_per_m_K": 1.9, "conductivity_by_axis_within_one_100_nm_grain_W_per_m_K": {"a": 2.5, "b": 2.5, "c": 0.77}, "frequency_below_which_heat_is_carried_in_100_nm_grains_cm-1": {"50%": 71, "90%": 243}, "percent_of_heat_by_the_lowest_three_branches_in_100_nm_grains": 49, "lattice_thermal_diffusivity_mm2_per_s": 1.4, "isochoric_heat_capacity_MJ_per_m3_K": 1.75, "heat_carriers": {"median_free_path_nm": 8.9, "median_speed_km_per_s": 2.0, "median_lifetime_ps": 5.2, "percent_of_heat_capacity_that_carries_half_the_heat": 2.7}, "heat_carriers_along_the_best_direction": {"median_speed_km_per_s": 1.5, "median_lifetime_ps": 3.9, "percent_of_heat_capacity_that_carries_half_the_heat": 3.1}, "heat_carriers_along_the_worst_direction": {"median_speed_km_per_s": 2.1, "median_lifetime_ps": 23, "percent_of_heat_capacity_that_carries_half_the_heat": 0.12}, "frequency_below_which_heat_is_carried_cm-1": {"50%": 55, "90%": 232}, "percent_of_heat_by_frequency_cm-1": {"0 to 50": 46, "50 to 100": 28, "100 to 150": 11, "150 to 200": 1, "200 to 250": 8, "250 to 300": 4, "over 300": 2}, "percent_of_heat_by_branch": {"1": 22, "2": 17, "3": 21, "4": 4, "5": 6, "6": 5, "7 to 24": 26}, "modes_that_carry_the_most_heat": [{"branch": 3, "at": "q = (1/13, 0, 0)", "equivalent_wavevectors": 4, "frequency_cm-1": 27, "speed_km_per_s": 4.5, "lifetime_ps": 38, "percent_of_heat": 4.8}, {"branch": 3, "at": "q = (0, 0, 1/7)", "equivalent_wavevectors": 2, "frequency_cm-1": 18, "speed_km_per_s": 3.7, "lifetime_ps": 130, "percent_of_heat": 4.3}, {"branch": 1, "at": "q = (1/13, 0, 1/7)", "equivalent_wavevectors": 8, "frequency_cm-1": 17, "speed_km_per_s": 2.2, "lifetime_ps": 76, "percent_of_heat": 3.6}, {"branch": 1, "at": "q = (1/13, 0, 0)", "equivalent_wavevectors": 4, "frequency_cm-1": 15, "speed_km_per_s": 2.5, "lifetime_ps": 68, "percent_of_heat": 2.6}, {"branch": 2, "at": "q = (1/13, 1/13, 0)", "equivalent_wavevectors": 4, "frequency_cm-1": 25, "speed_km_per_s": 2.8, "lifetime_ps": 60, "percent_of_heat": 2.5}, {"branch": 3, "at": "q = (1/13, 0, 1/7)", "equivalent_wavevectors": 8, "frequency_cm-1": 34, "speed_km_per_s": 4.2, "lifetime_ps": 11, "percent_of_heat": 2.0}, {"branch": 2, "at": "q = (1/13, 0, 1/7)", "equivalent_wavevectors": 8, "frequency_cm-1": 19, "speed_km_per_s": 2.4, "lifetime_ps": 23, "percent_of_heat": 1.4}, {"branch": 2, "at": "q = (1/13, 1/13, 1/7)", "equivalent_wavevectors": 8, "frequency_cm-1": 28, "speed_km_per_s": 2.7, "lifetime_ps": 20, "percent_of_heat": 1.3}], "heat_capacity_weighted_anharmonic_linewidth_percent_of_frequency": 3.5, "cubic_forces_at_classical_thermal_displacements_percent_of_harmonic": 27, "four_phonon_percent_of_heat_carrying_phonons_scattering": 14, "tunnelling_percent_of_conductivity": 5}, "structure": {"origin_choice": 2, "cell": {"a": 4.397, "c": 9.608}, "sites": [["Ba", "2c", 0.25, 0.25, 0.346], ["Mg", "2a", 0.75, 0.25, 0], ["As", "2c", 0.25, 0.25, 0.8401], ["F", "2b", 0.75, 0.25, 0.5]], "relaxed_in": "r²SCAN", "starting_structure": "a calculated one, made by putting other elements into a structure from the Materials Project or the Crystallography Open Database and relaxing it with the learned potential PET-OMat"}, "ground_state": {"method": "r²SCAN", "program": "dft", "energy_above_hull_meV_per_atom": 0, "magnetic_order": "none"}, "notes_on_the_results": {"notes": ["The conductivity would be 19% higher without four-phonon scattering, and 5% lower in the relaxation-time approximation.", "Our own correction for the longest sound waves, which phono3py's mesh samples poorly, gives 10% of the conductivity.", "The grains' walls are taken to scatter every phonon. The conductivity in grains includes 0.12 W/(m K) of tunnelling, which was calculated again with the walls' scattering added to the modes' widths. The values by axis within one grain include tunnelling.", "Tunnelling isn't calculated again for the mean values without four-phonon scattering and with one isotope of each element, but is held at 0.12 W/(m K).", "By the fitted force constants, the lowest optical mode at Γ is 66 cm⁻¹, moving the atoms mostly perpendicular to c, with 45% of its kinetic energy on As, 35% on Ba and 16% on Mg; and the lowest mode of the waves that double the cell, at Z, is 39 cm⁻¹, moving the atoms mostly perpendicular to c, with 88% of its kinetic energy on Ba and 11% on F. Under 40 cm⁻¹ the fit can be off by tens of cm⁻¹, and can hide a weak instability. A mode can be low because its atoms are heavy, so these shares needn't show which atom is held most loosely.", "A separate calculation of its harmonic spectrum, by frozen waves, found no imaginary mode at its own wavevectors."]}, "run_times": {"this_property": ["Drawing of randomly displaced supercells: 1 s on 4 vCPUs (AMD EPYC).", "r²SCAN single point, 56 runs: from 8 s (40 atoms, 8 k-points) to 22 s (40 atoms, 3×3×3 k-mesh) on 16 vCPUs (AMD EPYC), summing to 9.7 min.", "r²SCAN single point, 38 runs: from 14 s (24 atoms, 12 k-points) to 31 s (40 atoms, 6 k-points) on 4 vCPUs (AMD EPYC), summing to 13 min.", "r²SCAN DFPT permittivity and Born charges with their ground state (8 atoms, 72 k-points, further k-points of its own for the field's response): 53 s on 4 vCPUs (AMD EPYC).", "phono3py and FourPhonon, phonon Boltzmann transport with three-phonon scattering and randomly sampled four-phonon processes, after a fit of force constants to given forces (8 atoms, 1,183 three-phonon q-points): 3.0 min on 16 vCPUs (AMD EPYC).", "Together these used 4.3 vCPU-hours."]}}